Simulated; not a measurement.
{"material": "amorphous Y₄₅Hf₂₁Si₂₀La₁₄ oxide", "family": "amorphous high-κ oxides", "design": {"base": "Y", "second": "Si", "second_percent": 20, "third": "La", "third_percent": 14, "fourth": "Hf", "fourth_percent": 21, "nitrogen": 0}, "nominal_atomic_percent": {"Hf": 7.76, "La": 5.18, "O": 63.03, "Si": 7.39, "Y": 16.64}, "method": "One cell of this glass, which learned potentials quenched from the melt and DFT then relaxed. One cell's values scatter about the glass's. Springs kept the hot anions from pairing. So fast a quench leaves more disorder than a real glass has, and the composition may really crystallise or unmix. VASP then calculated the cells in r²SCAN+rVV10 at one k-point, without spin. A cell counts as relaxed if no force is over 0.15 eV/Å. A learned potential proposes how the ions follow a strain or a field, and directions in which it slides are pinned. That can leave one cell's modulus a fifth too high. The moduli are Voigt's averages, an upper bound. Neighbours are counted within 1.32 times the cation's usual distance to its three nearest anions, and their means are over the cations. The mean bond length averages each kind of bond's median. The formation energy is from the elements' crystals and molecules, whose runs had their own cutoff and k-meshes, with no correction. The electrons' responses are plain r²SCAN's. The spectrum is of independent electrons on a finer mesh, with the empty bands raised by HSE06's shift. Tauc's line is fitted where α is 30,000 to 200,000 per cm, and no gap is given where it ends well below the cells' lowest transitions. The index is at 633 nm, from ε∞ in a finite field, with that spectrum's dispersion.", "check_against_measurements": {"summary": "Against measurements on dense films and bulk glasses of oxides and oxynitrides, this method's mean error, and its root-mean-square error in a change, were: density 1% low and 5% (45 cases); Young's modulus 18% low and 21% (29 cases); index 1% high and 3% (34 cases); dielectric constant κ 3% low and 37% (76 cases); Tauc gap 13% low and 23% (31 cases, and 1 with no value). Over amorphous materials of all sorts, they were 1% high and 2% for 50 bond lengths, and 1% high and 13% for 53 coordination numbers. No formation energy or thermal conductivity was compared.", "properties": {"density": {"bar": "met", "least_change_taken_as_resolved": "12%"}, "Young's modulus": {"bar": "missed, with an error in a change of 21% (23% among films), against a bar of 11% and 64% for predicting no change", "least_change_taken_as_resolved": "26%"}, "refractive index": {"bar": "missed, with an error in a change of 4.1% among films, against a bar of 3.5% and 19% for predicting no change", "least_change_taken_as_resolved": "7%"}, "dielectric constant κ": {"bar": "missed, with an error in a change of 37% (45% among films), against a bar of 15% and 90% for predicting no change", "least_change_taken_as_resolved": "57%"}, "Tauc gap": {"bar": "missed, with an error in a change of 23%, against a bar of 9% and 39% for predicting no change", "least_change_taken_as_resolved": "26%"}, "mean bond length": {"bar": "missed, with an error in a change of 2.7% among films, against a bar of 2% and 22% for predicting no change", "least_change_taken_as_resolved": "4%"}, "mean coordination number": {"bar": "missed, with an error in a change of 13% (15% among films), against a bar of 10% and 69% for predicting no change", "least_change_taken_as_resolved": "17%"}}}, "atoms_in_the_cell": {"Hf": 7, "La": 5, "O": 63, "Si": 8, "Y": 17}, "density_g_per_cm3": 5.484, "youngs_modulus_gpa": 98.845, "mean_coordination": 5.757, "mean_bond_length_angstrom": 2.179, "formation_energy_ev_per_atom": -3.64, "static_dielectric_constant": 15.088, "refractive_index": 1.896, "tauc_gap_ev": 5.773, "bulk_modulus_gpa": 79.355, "shear_modulus_gpa": 38.241, "electronic_dielectric_constant": 3.507, "hse06_gap_between_levels_at_gamma_ev": 5.439, "failures": [], "structure_from_the_learned_potential": {"cubic_cell_side_angstrom": 11.289, "positions_angstrom": {"Hf": [[1.541, 9.259, 9.641], [4.967, 10.593, 4.274], [3.484, 1.028, 10.518], [3.175, 8.816, 1.046], [6.129, 2.168, 1.954], [11.021, 0.426, 7.763], [8.482, 2.139, 9.245]], "La": [[2.416, 5.994, 9.53], [3.091, 2.308, 3.971], [9.029, 7.911, 0.155], [2.808, 7.801, 4.32], [10.653, 1.202, 0.465]], "O": [[7.539, 0.694, 1.741], [8.814, 1.106, 4.599], [7.438, 8.914, 10.0], [1.711, 1.869, 0.212], [1.329, 3.62, 4.345], [4.491, 6.084, 10.811], [0.464, 0.935, 5.966], [1.488, 10.825, 8.35], [3.472, 3.299, 10.628], [2.993, 5.899, 6.102], [7.787, 6.622, 2.068], [3.264, 8.478, 8.752], [4.142, 0.513, 5.737], [5.769, 9.052, 7.775], [7.766, 9.323, 1.463], [1.25, 0.744, 3.634], [9.947, 5.539, 2.822], [10.337, 10.46, 1.818], [7.989, 5.918, 4.658], [9.149, 1.57, 7.233], [0.041, 9.721, 10.989], [1.582, 9.568, 2.042], [4.188, 9.346, 2.872], [4.989, 0.905, 3.111], [4.824, 3.53, 3.007], [4.39, 9.038, 5.546], [6.957, 5.983, 9.355], [8.833, 4.232, 8.637], [1.159, 4.672, 11.137], [2.501, 3.968, 1.818], [10.645, 10.325, 4.522], [10.53, 1.426, 9.396], [5.703, 5.794, 6.333], [6.935, 0.447, 6.468], [7.308, 2.99, 5.939], [8.818, 2.616, 11.112], [10.284, 3.847, 5.641], [0.516, 7.832, 8.56], [11.017, 7.796, 1.449], [7.446, 3.271, 3.031], [2.053, 7.816, 11.008], [10.01, 10.092, 7.549], [10.447, 2.791, 2.074], [0.894, 6.615, 4.194], [4.427, 3.6, 5.869], [8.907, 5.523, 11.091], [2.856, 10.435, 10.915], [8.181, 8.464, 6.544], [0.57, 5.27, 8.163], [5.266, 6.386, 3.414], [2.869, 6.959, 2.052], [5.129, 1.05, 0.268], [1.779, 9.878, 5.445], [9.199, 8.084, 3.806], [9.523, 6.711, 9.002], [6.144, 3.856, 0.719], [6.681, 9.555, 4.108], [7.814, 0.303, 9.661], [6.539, 2.696, 8.793], [5.162, 8.829, 0.391], [4.113, 0.761, 8.654], [10.393, 6.535, 6.583], [4.122, 4.771, 8.233]], "Si": [[8.806, 6.577, 3.366], [10.907, 6.569, 8.137], [4.267, 5.058, 6.652], [0.796, 11.022, 4.827], [8.09, 1.515, 5.97], [2.127, 3.46, 0.315], [0.154, 9.372, 1.33], [8.503, 5.522, 9.546]], "Y": [[3.546, 10.174, 7.269], [0.832, 5.114, 5.763], [4.373, 5.249, 1.669], [5.501, 7.852, 9.641], [8.711, 4.083, 1.472], [5.325, 1.895, 7.135], [6.751, 10.723, 0.083], [6.16, 8.164, 2.367], [10.806, 2.356, 4.164], [5.528, 4.24, 9.971], [6.186, 4.488, 4.375], [0.78, 5.867, 2.132], [6.285, 7.914, 5.892], [10.137, 8.603, 5.771], [7.77, 10.022, 8.051], [8.653, 10.518, 3.2], [8.708, 4.78, 6.457]]}}, "structure_relaxed_by_dft": {"cubic_cell_side_angstrom": 11.239, "positions_angstrom": {"Hf": [[1.536, 9.214, 9.587], [4.947, 10.561, 4.25], [3.454, 0.998, 10.447], [3.158, 8.749, 1.038], [6.095, 2.149, 1.939], [11.007, 0.456, 7.725], [8.466, 2.136, 9.198]], "La": [[2.393, 5.938, 9.51], [3.058, 2.357, 3.934], [9.02, 7.882, 0.173], [2.787, 7.786, 4.303], [10.552, 1.171, 0.473]], "O": [[7.509, 0.683, 1.749], [8.785, 1.136, 4.538], [7.406, 8.863, 9.947], [1.659, 1.81, 0.155], [1.253, 3.842, 4.111], [4.484, 6.036, 10.767], [0.517, 1.008, 5.933], [1.523, 10.827, 8.346], [3.426, 3.25, 10.514], [2.954, 5.892, 6.084], [7.77, 6.569, 2.084], [3.271, 8.439, 8.721], [4.098, 0.544, 5.688], [5.774, 9.034, 7.716], [7.737, 9.282, 1.454], [1.239, 0.798, 3.587], [9.893, 5.461, 2.925], [10.294, 10.374, 1.819], [7.924, 5.949, 4.69], [9.098, 1.522, 7.189], [0.04, 9.6, 10.956], [1.587, 9.49, 2.075], [4.176, 9.315, 2.841], [4.9, 0.92, 3.07], [4.812, 3.522, 3.001], [4.397, 9.004, 5.505], [6.899, 5.94, 9.201], [8.83, 4.222, 8.612], [1.142, 4.64, 11.126], [2.551, 3.838, 1.781], [10.601, 10.331, 4.522], [10.501, 1.447, 9.36], [5.668, 5.781, 6.313], [6.885, 0.425, 6.375], [7.262, 2.976, 5.903], [8.732, 2.605, 11.075], [10.25, 3.797, 5.669], [0.542, 7.804, 8.453], [10.971, 7.688, 1.499], [7.419, 3.26, 3.029], [2.042, 7.76, 10.946], [10.053, 10.04, 7.537], [10.447, 2.839, 2.013], [0.777, 6.737, 4.334], [4.365, 3.599, 5.815], [8.749, 5.516, 11.051], [2.852, 10.357, 10.891], [8.213, 8.458, 6.47], [0.547, 5.223, 8.167], [5.233, 6.377, 3.412], [2.805, 6.861, 2.074], [5.098, 1.052, 0.252], [1.78, 9.867, 5.415], [9.173, 8.073, 3.792], [9.493, 6.718, 9.028], [6.104, 3.83, 0.713], [6.657, 9.526, 4.072], [7.819, 0.294, 9.632], [6.528, 2.672, 8.729], [5.141, 8.754, 0.385], [4.142, 0.724, 8.61], [10.281, 6.462, 6.596], [4.086, 4.723, 8.196]], "Si": [[8.773, 6.558, 3.391], [10.847, 6.535, 8.127], [4.233, 5.05, 6.622], [0.808, 11.027, 4.798], [8.048, 1.502, 5.914], [2.099, 3.392, 0.281], [0.16, 9.262, 1.364], [8.438, 5.52, 9.491]], "Y": [[3.562, 10.129, 7.239], [0.802, 5.121, 5.776], [4.352, 5.221, 1.653], [5.481, 7.808, 9.561], [8.66, 4.088, 1.471], [5.295, 1.896, 7.078], [6.721, 10.667, 0.071], [6.144, 8.127, 2.347], [10.735, 2.4, 4.103], [5.501, 4.195, 9.912], [6.155, 4.487, 4.359], [0.79, 5.656, 2.302], [6.313, 7.88, 5.835], [10.213, 8.54, 5.724], [7.79, 9.97, 8.004], [8.623, 10.448, 3.219], [8.647, 4.747, 6.443]]}}, "run_times": ["melt and quench on the learned potential PET-MAD-S 1.6 (with VASP's single points, to correct its pressure), 6 runs (100 to 103 atoms): 6,099 to 10,372 s each on 4 vCPUs (AMD EPYC).", "r²SCAN+rVV10 relaxation in VASP, 6 runs (100 to 103 atoms): 522 to 2,539 s each on 16 vCPUs (AMD EPYC, Intel Xeon).", "r²SCAN response to a field in VASP, 4 runs (100 to 103 atoms): 2,263 to 3,492 s each on 16 vCPUs (AMD EPYC).", "r²SCAN+rVV10 force constants in VASP, 4 runs (100 to 103 atoms): 543 to 1,047 s each on 16 vCPUs (AMD EPYC, Intel Xeon).", "r²SCAN+rVV10 elastic constants in VASP, 6 runs (100 to 103 atoms): 974 to 1,623 s each on 16 vCPUs (AMD EPYC, Intel Xeon).", "HSE06 levels in VASP, 4 runs (100 to 103 atoms): 286 to 429 s each on 16 vCPUs (AMD EPYC).", "r²SCAN optical spectrum in VASP, 4 runs (100 to 103 atoms): 834 to 1,106 s each on 16 vCPUs (AMD EPYC)."]}